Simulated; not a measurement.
{"film": "amorphous In–Zn oxide (In:Zn = 2:1)", "defect": "two H in an oxygen vacancy", "method": "Plane-wave PAW DFT in VASP 6.6.1, with the potentials In_d, Ga_d_GW, Zn, O and H, at 450 eV, in a periodic amorphous cell of about 72 metal atoms, made self-consistent at the one k-point (¼, ¼, ¼). Each run begins with a rough one in PBEsol, which in a charged cell gives a BRMIX warning, as it starts from neutral atoms. Every run is a single point at a structure that r²SCAN relaxed in our DFT code, in a cell that a learned potential had quenched. A defect's structure is a minimum from a search about one site. It needn't be the lowest there, nor its charge the stable one. The cell has one defect for about 100 O, and a uniform background cancels any charge. Its O are matched to the perfect film's by the least movement, which also names any vacant site, and a distance from the defect is from the nearest of that site and its H. r²SCAN and LAK are meta-GGAs, and HSE06 is a screened hybrid. A shift is a core electron's binding energy, as XPS sees it, less its element's mean in the perfect cell. An initial-state shift has no hole, and is that of the depth of r²SCAN's 1s level, for the metals too. A shift with the hole comes from the cost in total energy of taking an electron from one atom's O 1s, In 3d, Ga 2p or Zn 2p shell and out of the cell, while the valence electrons relax, without spin, and the atoms and the other core electrons are held. That cost less the 1s level's depth is set against its mean over eight O, or two atoms of that metal, drawn at random from the perfect cell, and the difference is added to the initial-state shift. A defect's cell is aligned with the perfect one on the levels of the half of the atoms that lie furthest from the defect. The atoms described are any hydroxyl's O, the nearest metal to any H on metal and, where electrons are trapped, the nearby metal or pair of metals whose spheres gain most s electrons in r²SCAN. Beside an H, those must also match the metals that hold the electrons in our DFT code. If that leaves no O or no metal, the most changed one is added, which is that within 4 Å whose 1s level the defect moves most, up or down. In, Ga and Zn count as bonded to O within 2.65, 2.35 and 2.5 Å, and to H within 2.45, 2.2 and 2.25, and H to O within 1.3.", "film's_making": "The film is modelled by 8 cubic, periodic and stoichiometric cells of 168 atoms, with no surface and no hydrogen of their own. A learned potential cooled each from a melt, at 30 K/ps from 1,900 to 700 K, at no pressure. Most compositions were cooled more slowly, but those like this one then tend to crystallise. r²SCAN relaxed the cells to zero pressure, though a cube keeps a shear stress of about 1 GPa, and aged them: it put a vacancy (neutral, and +2) or a proton at each O, or a hydride beside each metal atom, relaxed, undid that and relaxed again, and kept any form that was over 0.04 eV lower with no O–O or metal–metal bond. A wider search can still find lower ones. A sputtered or ALD film isn't made so, and its structure may differ.", "known_errors": "An initial-state shift can have the wrong sign beside a defect: in our first 450 or so defects, r²SCAN's hole added 0.4 to 1.0 eV at a hydroxyl, and took 0.3 to 1.0 eV from a metal with trapped electrons, 0.2 ± 0.1 from a hydride's metal and 0.1 ± 0.2 from an O beside a vacancy. Beside a charged defect that was alone, with no free carriers, the shifts would be roughly 0.2 eV higher for each positive charge and lower for each negative one, which can be 100% of them, and that isn't added. The few drawn atoms leave the zero of the shifts with a hole unsure by about 0.04 eV, or 8% of a shift of 0.5 eV. In five defects' cells, a cutoff of 600 eV or four k-points moved r²SCAN's shifts by at most 0.01 eV, or 2% of their mean size. Between gases, such shifts were within about 5% of those of PySCF with all electrons, though each metal had only two or three gases. No larger cell was tried, and no second code has repeated a film.", "lab_check": "Against hydroxyls' measured O 1s shifts in eight crystalline hydroxides and oxyhydroxides, r²SCAN's were 14% (0.16 eV) off on average, mostly too small, which passes our bar of 25%. LAK's and HSE06's were 12% off. In amorphous InGaZnO₄, ZnGa₂O₄ and ZnAl₂O₄, seven separations of O 1s from a metal's line, less the same in that metal's own oxide, were 92% (0.23 eV) off in r²SCAN, which misses that bar, though the sources themselves scatter by 0.1 to 0.3 eV. The shifts of metal–metal bonds in GaSe and InSe had the right sign and were 33% too small, but are too few for a test. No shift at a vacancy or a hydride was checked.", "series": "XPS shifts: pairs of H in oxygen vacancies in amorphous In–Zn oxide (In:Zn = 2:1)", "cell": {"name": "cell 6, site 77", "atoms_with_no_defect": "In48 Zn24 O96", "side_Å": 13.01, "film's_density_g/cm³": 6.48}, "charge": "0", "hydrogen_is": "two H on metals", "metals_about_the_vacant_site_in_the_perfect_film": "InZn2", "atoms_within_4_Å_of_the_defect_or_described_below,_by_their_numbers_in_this_cell,_xyz_in_Å": "the vacant site: -0.49 1.36 -2.02; H 167: 0.00 0.00 0.00; H 168: -0.32 1.96 -1.61; Zn 71: 0.56 -0.30 -1.47; Zn 67: 1.18 -0.30 1.07; In 41: -1.58 3.14 -1.80; O 125: 0.80 0.24 -3.24; Zn 49: 1.26 2.10 -3.40; O 101: -2.17 -0.80 0.78; Zn 52: -1.38 0.24 2.23; O 84: -0.74 1.94 1.72; O 112: 2.08 3.14 -2.03; O 77: -0.56 -2.14 -1.65; O 95: 2.37 1.36 0.76; Zn 54: -1.57 -2.48 0.01; O 147: -3.35 1.86 -1.56; Zn 51: 1.16 4.46 -0.99; O 150: 0.43 -0.77 2.84; O 140: -0.02 2.13 -4.90; O 99: 2.30 -1.14 -1.69; O 130: -0.47 5.02 -1.95; O 118: -2.49 3.12 -3.72; O 121: 2.71 -1.46 1.47; O 76: -2.48 4.15 -0.13; In 36: -3.52 1.07 -3.62; In 28: 0.05 -0.05 -5.12; In 19: -3.48 0.13 -0.42; In 40: 1.25 2.55 2.22; O 152: -3.40 -0.74 -2.44; O 142: 0.89 4.34 0.90; O 113: -2.14 -0.21 -4.93; Zn 69: 3.31 2.24 -0.78; In 27: -1.88 -1.84 -3.36; Zn 64: -1.10 3.67 -4.96", "atoms": [{"line": "O 1s of atom 101", "is": "the most changed O within 4 Å", "neighbours_(and_how_many_O_each_metal_has)": "Zn at 1.94 Å (4 O), Zn at 1.95 Å (4 O), In at 2.01 Å (5 O)", "from_the_defect_Å": 2.44, "in_the_perfect_film": "Zn at 2.01 Å (4 O), Zn at 2.05 Å (4 O), In at 2.08 Å (5 O), Zn at 2.11 Å (4 O)", "moved_from_there_Å": 0.67, "initial-state_shift_in_r²SCAN_eV": -0.34, "of_which_the_change_from_the_perfect_film_eV": -0.85, "shift_with_the_hole_eV": {"r²SCAN": -0.25, "LAK": -0.27, "HSE06": -0.28}}, {"line": "Zn 2p of atom 71", "is": "the nearest metal to an H on metal", "neighbours": "O at 1.87, 1.95 and 2.16 Å; H at 1.60 Å; nearest metal Zn at 2.61 Å", "from_the_defect_Å": 1.6, "in_the_perfect_film": "O at 1.87, 1.98, 2.08 and 2.11 Å; nearest metal Zn at 2.71 Å", "moved_from_there_Å": 0.84, "initial-state_shift_in_r²SCAN_eV": 0.75, "of_which_the_change_from_the_perfect_film_eV": 0.5, "shift_with_the_hole_eV": {"r²SCAN": 0.35, "LAK": 0.28, "HSE06": 0.31}}, {"line": "In 3d of atom 41", "is": "the nearest metal to an H on metal", "neighbours": "O at 2.13, 2.15, 2.19 and 2.20 Å; H at 1.74 Å; nearest metal Zn at 3.15 Å", "from_the_defect_Å": 1.74, "in_the_perfect_film": "O at 2.04, 2.14, 2.16, 2.16 and 2.17 Å; nearest metal Zn at 3.18 Å", "moved_from_there_Å": 0.09, "initial-state_shift_in_r²SCAN_eV": 0.15, "of_which_the_change_from_the_perfect_film_eV": 0.06, "shift_with_the_hole_eV": {"r²SCAN": 0.02, "LAK": 0.0, "HSE06": 0.02}}], "other_atoms_within_4_Å": {"columns": "the atom (and its neighbours), its distance from the defect in Å, its initial-state shift in r²SCAN, and the change in that from the perfect film, in eV", "rows": ["Zn 67 (3 O and 1 H, was 4 O) 1.62 1.01 0.47", "O 125 (InZn2, was In2Zn2) 2.11 -0.57 -0.52", "Zn 49 (4 O, was 5 O) 2.35 -0.24 0.25", "Zn 52 (4 O) 2.64 0.00 -0.30", "O 84 (In2Zn) 2.69 -0.51 -0.12", "O 112 (InZn3) 2.71 -0.28 0.06", "O 77 (In2Zn2) 2.76 0.32 0.09", "O 95 (In2Zn2) 2.84 0.05 0.02", "Zn 54 (4 O) 2.94 0.05 -0.30", "O 147 (In4) 2.94 0.21 -0.02", "Zn 51 (4 O) 2.97 -0.26 0.04", "O 150 (In2Zn2) 2.97 0.12 -0.24", "O 140 (InZn3) 3.02 -0.45 -0.15", "O 99 (In2Zn2) 3.08 -0.24 -0.01", "O 130 (In2Zn2) 3.09 0.04 -0.10", "O 118 (In3Zn) 3.16 0.14 -0.09", "O 121 (In3Zn) 3.41 0.40 0.33", "O 76 (In4) 3.41 0.37 -0.20", "In 36 (6 O, was 5 O) 3.44 0.36 -0.06", "In 28 (6 O) 3.45 -0.14 -0.29", "In 19 (5 O) 3.51 -0.05 -0.41", "In 40 (6 O) 3.61 -0.36 0.04", "O 152 (In3Zn) 3.61 0.33 -0.06", "O 142 (In3Zn) 3.66 -0.16 -0.04", "O 113 (In4) 3.69 0.17 -0.06", "Zn 69 (4 O) 3.74 -0.24 -0.04", "In 27 (5 O) 3.74 0.23 0.06", "Zn 64 (4 O) 3.79 -0.43 -0.18"]}, "initial-state_shifts_in_r²SCAN_of_the_cell's_95_O": {"mean_change_from_the_perfect_film_of_the_17_within_4_Å_eV": -0.11, "greatest_eV": {"here": 0.81, "at_the_same_sites_in_the_perfect_film": 0.66}, "number_over_+0.8_eV": {"here": 1, "at_the_same_sites_in_the_perfect_film": 0}}, "mean_seconds_for_one_hole_on_16_vCPUs,_with_the_last_two_starting_from_r²SCAN's_orbitals": {"the start in PBEsol": 284, "r²SCAN": 507, "LAK": 599, "HSE06": 2851}, "run_times": ["r²SCAN ground state, with core levels and field gradients, in VASP, 2 runs (168 to 169 atoms): 589 to 744 s each on 16 vCPUs (AMD EPYC, Intel Xeon).", "single points with a core hole in r²SCAN, then LAK, then HSE06, in VASP, 3 runs (169 atoms): 4,008 to 4,511 s each on 16 vCPUs (AMD EPYC).", "LAK ground state, with core levels and field gradients, in VASP (169 atoms): 538 s on 16 vCPUs (AMD EPYC).", "HSE06 ground state, with core levels and field gradients, in VASP (169 atoms): 2,699 s on 16 vCPUs (Intel Xeon)."]}